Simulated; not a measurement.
{"formula": "BaAg2BSe4", "space_group": "I-42m", "property": "relaxed structure and formation energy", "method": {"name": "r²SCAN", "program": "dft", "known_error": "On compounds other than oxides and halides in our tests, it missed measured formation enthalpies by 0.06 eV per atom and volumes by 1.6% on average. Its competing phases and elements may have used one too. Put on one zero, their energies agreed within 0.13 meV per atom in nine of ten, but about one magnetic run in fifty ended in another state."}, "notes": ["A learned potential took the relaxation's first steps, and DFT finished it. No distortion of lower symmetry was looked for, except any that an order of spins or orbitals brings, so the crystal may be unstable against one.", "The hull is built from a list of measured and predicted phases of these elements, in the same method. Most of those were relaxed by a learned potential and then loosely by DFT, which in a few left the potential's cell as it was.", "In our tests the cohesive energies of 22 transition metals missed by 0.4 eV per atom on average, and a compound carries its elements' errors in proportion.", "The states at the Fermi level are averaged over about 0.1 eV.", "Our list of phases has no other structure of this formula, so none was compared."], "structure": {"cell": {"a": 6.865, "c": 8.007}, "sites": [["Ag", "4d", 0, 0.5, 0.25], ["Ba", "2a", 0, 0, 0], ["B", "2b", 0, 0, 0.5], ["Se", "8i", 0.1785, 0.1785, 0.3603]], "relaxed_in": "r²SCAN", "before_relaxation": {"source": "a calculated one from the Alexandria database", "space_group": "I-42m", "cell": {"a": 6.911, "c": 8.114}, "sites": [["Ag", "4d", 0, 0.5, 0.25], ["Ba", "2a", 0, 0, 0], ["B", "2b", 0, 0, 0.5], ["Se", "8i", 0.1775, 0.1775, 0.3602]]}}, "values": {"formation_energy_eV_per_atom": -0.741, "energy_above_hull_meV_per_atom": 4, "cohesive_energy_eV_per_atom": 3.75, "band_gap_eV": 0.0, "states_at_fermi_level_per_eV_per_atom": 0.47, "unenhanced_sommerfeld_coefficient_mJ_per_K2_per_mol_of_atoms": 1.1, "density_g_per_cm3": 5.98, "volume_Å3_per_atom": 23.59, "magnetic_order": "none", "dimensions_of_bonding": 3, "is_polar": false, "nearest_neighbours_Å": {"B–Se": 2.06, "Ag–Se": 2.67, "Ba–Se": 3.32}, "neighbours": {"Ag": "4 Se at 2.67 Å [AgSe₄, with angles of 96 and 141°]", "Ba": "8 Se (4 at 3.32 and 4 at 3.37 Å) [BaSe₈ triangular dodecahedron]", "B": "4 Se at 2.06 Å", "Se": "1 B at 2.06 Å, 2 Ag at 2.67 Å and 2 Ba at 3.32 and 3.37 Å"}, "shortest_distances_of_other_pairs_Å": {"Ag–Ba": 3.97}, "lowest_mixture_of_other_formulas": [{"formula": "BaAg8Se5", "space_group": "P2_1/m", "share_of_atoms": 0.438, "formation_energy_eV_per_atom": -0.467, "structure_is_by_analogy": true}, {"formula": "Ba2B4Se13", "space_group": "P2_1/c", "share_of_atoms": 0.237, "formation_energy_eV_per_atom": -0.669, "structure_is_from": "the Materials Project"}, {"formula": "BaB2Se4", "space_group": "Cc", "share_of_atoms": 0.175, "formation_energy_eV_per_atom": -0.87, "structure_is_by_analogy": true}, {"formula": "Ba7B4Se13", "space_group": "C2/c", "share_of_atoms": 0.15, "formation_energy_eV_per_atom": -1.534, "structure_is_from": "the Materials Project"}], "energy_above_that_mixture_meV_per_atom": 4}, "notes_on_the_results": {"notes": ["Through its 4 Se, Ag shares edges with 4 Ba, and corners with 4 Ag (Ag–Se–Ag 130°) and 4 B. Through its 8 Se, Ba shares edges with 8 Ag and 2 B, and corners with 8 Ba and 4 B. Through its 4 Se, B shares edges with 2 Ba, and corners with 8 Ag and 4 Ba.", "The formation energy is relative to fcc Ag, bcc Ba, α-rhombohedral B and trigonal Se.", "No lower state came from starting with parallel or opposed spins."]}, "run_times": {"relaxation_and_ground_state": ["The learned potential PET-MAD, first guess at the structure, which DFT may not use (8 atoms): 12 s on 4 vCPUs (Intel Xeon).", "r²SCAN single point, 9 runs: from 11 s (8 atoms, 192 k-points, light settings) to 44 s (16 atoms, 96 k-points, spin-polarised, light settings) on 4 vCPUs (AMD EPYC), summing to 3.7 min.", "r²SCAN single point, 2 runs (16 atoms, 96 k-points, spin-polarised, light settings): 17 to 18 s each on 16 vCPUs (AMD EPYC).", "r²SCAN relaxation (8 atoms, 192 k-points, 4 steps): 21 s on 4 vCPUs (AMD EPYC).", "r²SCAN single point with band energies (8 atoms, 256 k-points, bands at 114 k-points): 45 s on 4 vCPUs (AMD EPYC).", "Together these used 29 vCPU-minutes."]}}